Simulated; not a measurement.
{"formula": "CaLa4Sb5", "space_group": "Immm", "property": "orbital make-up of the electronic states", "method": {"name": "r²SCAN+rVV10, with Löwdin's projections of the states", "program": "our DFT code", "known_error": "In our tests on 61 crystals, our DFT code and VASP agreed within 0.05 eV on a centre and 1 point on a share nine times in ten, but another choice of orbitals often changes a share by 10 to 60% of itself, and typically moves a centre by 0.1 eV, or by 0.3 for an early metal's d and 0.7 for a metal's p."}, "notes": ["Our DFT code projects the states on free atoms' orbitals, made orthogonal by Löwdin's method, and our own script averages over energy, so counts and shares are approximate.", "A shell's centre is the mean energy of the middle 80% of its filled states, over all its element's atoms, and its marks are the means around their 10% and 90% points. Its count includes its share of the bonds, so a formally empty shell has one too.", "Energies are from the Fermi level, and states are counted down to −12 eV, or −17 for La 5d, Sb 5s and Sb 5p. A shell may have gaps between its marks, so its centre is a mean and needn't be a level. Weight in a distant band can pull a mark far out, and the centre too.", "Densities of states are of both spins, and are converged to about 5%, except beside narrow peaks and in dips. Those at the Fermi level are averaged over about 0.1 eV, so beside a steep edge they take in its tail.", "The rest of the states lies in shells that aren't named, such as most elements' outer s, or in no orbital, as between the atoms. Most metals' empty p shells aren't projected on, so their neighbours' counts and shares take in part of that weight.", "The empty d shell of Ca is projected on for the shares, and not for the counts.", "The d shells of Ca and La are wide enough to take in part of the neighbours' states, so their weight in the filled states and at the Fermi level can be too high.", "The f shell of La is empty in the free atom, so its count is mixed in from other states, and its weight in the filled states and at the Fermi level depends much on the projection.", "These states are calculated without spin–orbit coupling, which would split Sb 5p."], "structure": {"cell": {"a": 4.61, "b": 6.501, "c": 22.981}, "sites": [["Ca", "2a", 0, 0, 0], ["La", "4i", 0, 0, 0.1984], ["La", "4i", 0, 0, 0.4017], ["Sb", "2d", 0.5, 0, 0.5], ["Sb", "4j", 0.5, 0, 0.1002], ["Sb", "4j", 0.5, 0, 0.3003]], "relaxed_in": "r²SCAN+rVV10", "starting_structure": "a calculated one from the Alexandria database"}, "values": {"filled_shells": {"La 5d": {"electrons_per_atom": 2.0, "centre_eV": null, "lower_mark_eV": null, "upper_mark_eV": -0.5}, "La 4f": {"electrons_per_atom": 0.1, "centre_eV": -0.72, "lower_mark_eV": -3.4, "upper_mark_eV": -0.1}, "Sb 5s": {"electrons_per_atom": 1.6, "centre_eV": -8.02, "lower_mark_eV": -8.4, "upper_mark_eV": -7.6}, "Sb 5p": {"electrons_per_atom": 4.0, "centre_eV": -1.17, "lower_mark_eV": -2.3, "upper_mark_eV": -0.3}}, "states_at_the_fermi_level_per_eV_per_atom": 0.49, "mean_states_per_eV_per_atom_in_ranges_from_the_fermi_level": {"−1.5 to 0 eV": 1.35, "−0.3 to 0 eV": 0.88, "0 to 0.3 eV": 0.26, "0 to 1.5 eV": 0.16}, "shares_at_the_fermi_level_percent": {"Sb 5p": 70, "La 5d": 15, "La 4f": 8, "Ca 3d": 4, "the rest": 2}, "states_at_the_fermi_level_per_eV_per_atom_of_its_element": {"Ca 3d": 0.2, "La 5d": 0.18, "La 4f": 0.097, "Sb 5s": 0.003, "Sb 5p": 0.68}}, "ground_state": {"method": "r²SCAN+rVV10", "program": "our DFT code", "energy_above_hull_meV_per_atom": 54, "magnetic_order": "none"}, "notes_on_the_results": {"notes": ["Part of La 5d lies far down, among the s bands, which pull its lower mark down to −6.9 eV, and can pull its centre too, which comes out at −1.68 eV, so neither is given as a value.", "Within 1.5 eV of the Fermi level the density of states, per eV and atom and averaged over about 0.1 eV, is highest (2.44) at −1.20 eV. It stays above half of that from −1.38 to −0.58 eV. Within 1.5 eV of the Fermi level it is lowest (0.027) at +0.60 eV.", "The remaining notes are on the crystal's structure and ground state.", "Spin–orbit coupling takes the ground state's density of states at the Fermi level from 0.49 to 0.39 per eV per atom."]}, "run_times": {"this_property": ["Our DFT code, r²SCAN+rVV10 single point with density of states, 2 runs (10 atoms, 8×8×8 k-mesh, 15×15×15 k-mesh for the density of states): 86 to 95 s each on 16 vCPUs (AMD EPYC).", "Of these, the runs added for the analysis of the shells (methods run: r²SCAN+rVV10) used 23 vCPU-minutes.", "Of these, the runs added for the analysis of the Fermi level (methods run: r²SCAN+rVV10) used 25 vCPU-minutes.", "A calculation may also rest on runs that weren't added for it."]}}